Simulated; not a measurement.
{"formula": "Mg3PdAu2Ga3", "space_group": "P-62m", "property": "optical response and colour of a metal", "method": {"name": "r²SCAN", "program": "dft", "known_error": "In our tests on 21 metals, its reflectance near 633 nm missed the measured one by 4 percentage points in the median, but by 19 to 28 in copper, TiN and AuAl₂, and in an earlier test by 38 in VN."}, "notes": ["The spectrum is that of independent particles, without local fields or spin–orbit coupling. The free electrons' damping isn't calculated, but taken as 0.1 eV. The transitions between bands are smeared by 0.1 eV, and their lifetimes, which would smooth peaks and dips, are left out.", "A reflectance is a flat surface's at normal incidence, and the colour is that of its mirror reflection in daylight. They and ε are means over polarisations. The film is free-standing and has that mean ε, and the sunlight is AM1.5G. The sphere is far smaller than the wavelength, and a value for a range is a mean over photon energy. The dip is the lowest clear local minimum from 390 to 750 nm, and its place is only rough.", "r²SCAN puts the filled d bands of Au too high, so any transitions from them begin too low, in a true metal by some tenths of an eV.", "The lowest plasmon is taken as the first energy at which ε₁ rises through zero with an ε₂ under 2, or under 5 if that zero is sharp. The strongest peak of energy loss can lie far higher. Over 8 eV ε₁ often grazes zero, so the plasmon can be many eV wide, and another zero could have counted. Its energy hasn't been tested against measurement."], "structure": {"cell": {"a": 7.364, "c": 3.284}, "sites": [["Mg", "3f", 0.381, 0, 0], ["Pd", "1a", 0, 0, 0], ["Au", "2d", "1/3", "2/3", 0.5], ["Ga", "3g", 0.7251, 0, 0.5]], "relaxed_in": "r²SCAN", "starting_structure": "a calculated one from the Open Quantum Materials Database"}, "values": {"unscreened_plasma_energy_of_free_electrons_eV": 5.86, "least_unscreened_plasma_energy_over_polarisations_eV": 5.78, "polarisation_of_plasmon_and_onset": "none, as they are those of the mean ε", "lowest_plasmon_eV": 12.2, "interband_onset_eV": null, "reflectance_percent": {"450 nm": 62, "550 nm": 54, "633 nm": 72, "650 nm": 74}, "permittivity_at_633_nm": {"ε1": -14, "ε2": 16}, "dip_in_reflectance": {"wavelength_nm": 560, "reflectance_percent": 53}, "interband_ε2": {"0.5 eV": 75, "0.75 eV": 39, "1 eV": 55, "1.25 eV": 38, "1.5 eV": 27, "2 eV": 14, "3 eV": 14, "5 eV": 4.4}, "plasmonic_quality_−ε1/ε2_at_633_nm": 0.91, "colour_CIELAB": {"L*": 82, "a*": 9, "b*": -2, "C*": 9}, "sunlight_absorbed_by_an_opaque_piece_percent": 29, "daylight_through_a_10_nm_film_percent": 27, "width_of_hyperbolic_range_eV": 0.0, "absorption_of_a_small_sphere_in_water_um2_per_um3": {"400 to 700 nm": 15, "700 to 1350 nm": 3.0}, "mean_interband_ε2_from_800_to_2500_nm": 45}, "ground_state": {"method": "r²SCAN", "program": "dft", "energy_above_hull_meV_per_atom": 0, "magnetic_order": "none"}, "notes_on_the_results": {"notes": ["The free electrons' plasma energy is 5.86 eV (5.9 across c and 5.8 along c). With the transitions between bands, the lowest plasmon lies at 12.20 eV, where the mean ε₁ rises through zero and ε₂, with the free electrons' part, is 1.1.", "Up to 8 eV, the mean ε₂ of the transitions between bands has a local peak of 16 at 2.6 eV. It is already over 1 at 0.3 eV, the lowest energy that is looked at, so no onset is given. A clear window, in which it stays under 1 just above the plasmon, is looked for only where the plasmon lies under 5 eV.", "Between 0.5 and 5 eV, a small sphere of it in water absorbs with its most prominent peak at 2.13 eV, where its cross-section for each volume is 21 μm² per μm³ and ε is −4.1 + 8.3i for the polarisation that absorbs most. By 5 eV that cross-section has risen further, to 120. The sphere's plasmon needs ε₁ near −3.5 and a small ε₂.", "From 2.22 eV to 2.40 eV, ε₁ is negative for one polarisation and positive for another. But to count as hyperbolic it has to be larger in size than ε₂ in both, and no such range is 0.05 eV wide. Within that stretch it comes nearest at 2.28 eV, where ε is 1.5 + 13i across c and −19 + 18i along c."]}, "run_times": {"this_property": ["r²SCAN single point with independent-particle optics (9 atoms, 468 k-points, 51 empty bands, k·p interpolation between the k-points): 67 min on 4 vCPUs (AMD EPYC)."]}}